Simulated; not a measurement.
{"formula": "Ga2Se5", "space_group": "C2/m", "property": "point defect", "of": {"defect": "Se vacancy", "site": ["Se", "4i", 0.4145, 0, 0.115]}, "method": {"name": "HSE06 supercell at one k-point, with the atoms held where r²SCAN+rVV10 left them after a search in PBEsol, and corrected for its size", "program": "VASP 6.6.1, with our DFT code for the band gap and the permittivities, and pydefect 0.10.1 for the correction", "known_error": "Seven anion vacancies' levels were 0.5 eV from measured ones on average."}, "notes": ["Only the nearest neighbours are listed, so longer bonds may be left out.", "The remaining notes are on the crystal's structure and ground state.", "The gap in r²SCAN+rVV10 is typically 20 to 30% too narrow, by our tests."], "caution": "Some of these results are doubtful; see the notes after them.", "structure": {"cell": {"a": 12.459, "b": 3.781, "c": 9.109, "beta": 125.78}, "sites": [["Ga", "4i", 0.3789, 0, 0.6026], ["Se", "2a", 0, 0, 0], ["Se", "4i", 0.1797, 0, 0.6031], ["Se", "4i", 0.4145, 0, 0.115]], "relaxed_in": "r²SCAN+rVV10", "starting_structure": "a calculated one from the Open Quantum Materials Database"}, "values": {"host_band_gap_eV": 1.86, "stable_charges": null, "transition_levels": [{"charges": "+1/-1", "above_valence_band_eV": null, "below_conduction_band_eV": null}, {"charges": "-1/-2", "above_valence_band_eV": 1.75, "below_conduction_band_eV": 0.11}]}, "ground_state": {"method": "r²SCAN+rVV10", "program": "our DFT code", "energy_above_hull_meV_per_atom": 33, "magnetic_order": "none"}, "notes_on_the_results": {"notes": ["By its imaginary polar vibration the perfect crystal would distort at 0 K, and these numbers are for the undistorted form.", "Charges from +2 to −2 were calculated, in a supercell of 56 atoms whose images lie 11.8 Å apart. There, at one mean-value k-point, away from Γ, VASP relaxed 17 defect structures with PBEsol, and then, with r²SCAN+rVV10, the best at each charge that the defect held. A relaxation stops, often at its first step in the second functional, once it is predicted to gain under 4 meV more in the first or 8 meV in the second, and that gain is counted. One that runs out of steps may have up to 50 meV left. The size correction (after Kumagai and Oba) uses a static permittivity taken as 7 to over 200 by axis. In our DFT code's perturbation theory with r²SCAN a polar vibration is imaginary, at 71i cm⁻¹, so the crystal has no static permittivity of its own, and that vibration is taken as real and very soft. Of three sites it is on the one that is lowest at a charge of 0, by 0.68 and 1.37 eV in PBEsol. Its other charges were started only there, and on another site its levels may differ.", "VASP then ran HSE06 on five of the defect's structures and on the perfect cell, with the atoms held. Those are the states that were stable in r²SCAN or might become so, and the hybrid hasn't tested any other charge. The valence-band top is the perfect cell's highest level, moved by r²SCAN's step from its k-point to the true top, and the gap of 1.9 eV is HSE06's by our DFT code.", "At a charge of 0 it was run only without spin, between two states that have spin. So a lower state there may have been missed, and the level that skips it isn't settled.", "As the Fermi level rises through the gap, the defect's charge seems to go from +1 to −1, then −2. (+1/−1) isn't settled, and came out 0.87 eV above the valence-band top and 0.99 eV below the conduction-band bottom. It takes more than one electron at once (negative U), and there the charge 0 lies 0.16 eV higher. (−1/−2) lies 1.75 eV above the valence-band top and 0.11 eV below the conduction-band bottom.", "Counting from the valence-band top, the study from r²SCAN+rVV10's energies, in the same gap, has (+1/0) at 0.65 eV; (0/−1) at 0.94 eV; (−1/−2) at 1.40 eV.", "At a charge of −1, with one unpaired electron and 83% of the atoms' spin on four Se, one Se atom nearby moves 1.0 Å, to lie between two empty sites, and then has 1 Se at 2.38 Å and 1 Ga at 2.47 Å. At a charge of +1, with one unpaired electron and 83% of the atoms' spin on three Se, one Se atom nearby moves 1.9 Å, to lie between two empty sites, and then has 1 Se at 2.33 Å and 1 Ga at 2.44 Å. At a charge of −2, one Ga atom nearby moves 1.0 Å, and then has 5 Se at 2.47 to 2.98 Å.", "That near the conduction-band bottom, and at so high a charge, (−1/−2) may not lie in the gap at all, given the error of the correction for the cell's size.", "The remaining notes are on the crystal's structure and ground state.", "An estimate puts this formula's other structure higher. It rests on a stored DFT result in our DFT code's r²SCAN+D4, shifted by a fit to the scale of our DFT code's r²SCAN+rVV10. Only the shift depends on a structure that a learned potential relaxed."]}, "run_times": {"this_property": ["Our DFT code, r²SCAN single point, 2 runs (7 atoms): 4 s (60 k-points) and 11 s (225 k-points) on 4 vCPUs.", "Our DFT code, r²SCAN single point with band energies, 4 runs (7 atoms): from 5 s (60 k-points, bands at 30 k-points) to 13 s (60 k-points, bands at 35 k-points) on 4 vCPUs, summing to 42 s.", "Our DFT code, HSE06 single point with band energies (7 atoms, 108 k-points, bands at 9 k-points): 2.7 min on 16 vCPUs (AMD EPYC).", "Our DFT code, r²SCAN DFPT Γ-point phonons, permittivity and Born charges with their ground state (7 atoms, 108 k-points, further k-points of its own for the field's response): 49 s on 16 vCPUs (AMD EPYC).", "pydefect, finite-size charge corrections, 20 runs: 2 to 5 s each on 4 vCPUs, summing to 70 s.", "Its runs, timed or not, include those on the perfect crystal, and the semilocal search for the defect's structures."]}}